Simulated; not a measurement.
{"formula": "YPtSb", "space_group": "F-43m", "property": "the gap in a hybrid made for molecules, with unscreened exchange at long range", "method": {"name": "a long-range corrected hybrid, starting from the crystal as relaxed in r²SCAN", "program": "dft", "settings": {"hybrid": "LC-wPBE"}, "run_in": "LC-ωPBE", "as_run": ["The DFT code calculated the crystal as relaxed in r²SCAN, with no atom moved, in LC-ωPBE, which has no exact exchange at short range and 100% at long range, on PBE."], "in_general": "CAM-B3LYP (Yanai et al., 2004) and LC-ωPBE (Vydrov and Scuseria, 2006) lack a crystal's screening. Spin–orbit coupling and zero-point motion are left out. Allowing for those, in our tests CAM-B3LYP's gaps were 1 to 3 eV too wide in semiconductors and main-group oxides, and LC-ωPBE's 4 to 5, reaching 5 and 7 with partly filled d shells. CAM-B3LYP was within about 1 eV in alkali halides and alkaline-earth fluorides. The DFT code gives the levels and the moments. Our own scripts find the band edges, taking levels between the k-mesh's points from a like hybrid of shorter range."}, "notes": ["The DFT code calculated the crystal as relaxed in r²SCAN, with no atom moved, in LC-ωPBE, which has no exact exchange at short range and 100% at long range, on PBE."], "structure": {"cell": {"a": 6.585}, "sites": [["Y", "4a", 0, 0, 0], ["Pt", "4c", 0.25, 0.25, 0.25], ["Sb", "4b", 0.5, 0.5, 0.5]], "relaxed_in": "r²SCAN", "starting_structure": "a measured one from the Crystallography Open Database"}, "values": {"band_gap_by_LC-ωPBE_in_eV": 4.47}, "notes_on_the_results": {"notes": ["Band gap (LC-ωPBE): 4.47 eV, indirect, from Γ to a point near k = (0.67, 0, 0). The least direct gap is 4.85 eV, at Γ. r²SCAN's own gap is 0.46 eV, and direct. Here k is in the reciprocal axes of the conventional cell."]}, "run_times": {"this_calculation": ["LC-ωPBE single point (3 atoms, 6×6×6 k-mesh): 11 s on 16 vCPUs (AMD EPYC).", "The DFT code, double-range-separated hybrid single point with band energies (3 atoms, 6×6×6 k-mesh, bands at 1 k-point): 25 s on 16 vCPUs (AMD EPYC).", "Together these used 9.6 vCPU-minutes."]}}